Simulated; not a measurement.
{"formula": "CuTe", "space_group": "Pmmn", "property": "relaxed structure and ground state", "method": {"name": "revPBE+D3", "program": "dft", "in_general": "The crystal is relaxed with density functional theory in a plane-wave PAW code, using revPBE+D3, with spin. That is revPBE, a GGA functional, with the D3(BJ) correction for dispersion forces. DFT starts from a learned potential's guess (PET-MAD or PET-OMat) where that lies near the starting structure, and from the starting structure too where the guess goes far. A few collinear magnetic orders are tried wherever a moment survives, and the relaxation keeps the starting symmetry unless such an order lowers it. All this is at 0 K, for perfectly ordered crystals, without zero-point energy, spin–orbit coupling or a Hubbard U."}, "values": {"volume_Å3_per_atom": 20.3, "density_g_per_cm3": 7.82, "formation_energy_eV_per_atom": 0.028, "band_gap_eV": 0.0, "magnetic_order": "none"}, "structure": {"origin_choice": 2, "cell": {"a": 3.087, "b": 3.968, "c": 6.629}, "sites": [["Cu", "2a", 0.25, 0.25, 0.0476], ["Te", "2b", 0.25, 0.75, 0.2954]], "relaxed_in": "revPBE+D3", "starting_structure": "a measured one from the Crystallography Open Database", "before_relaxation": {"space_group": "Pmmn", "origin_choice": 2, "cell": {"a": 3.155, "b": 4.092, "c": 6.956}, "sites": [["Cu", "2a", 0.25, 0.25, 0.0473], ["Te", "2b", 0.25, 0.75, 0.2787]]}}, "measured": ["Measured at an unlisted temperature: a = 3.155 Å, b = 4.092 Å and c = 6.956 Å (Pertlik, Mineralogy and Petrology 71, 149, 2001; COD 1526237). The relaxed volume is 9.6% smaller. In the measured cell, the relaxed fractional coordinates put every atom within 0.12 Å of its measured place."], "notes_on_the_results": {"notes": ["Relaxed CuTe: space group Pmmn, 4 atoms in the primitive cell, 20.30 Å³ per atom, 7.82 g/cm³", "Neighbours: Cu has 4 Te (2 at 2.58 and 2 at 2.75 Å) and 6 Cu (4 at 2.59 and 2 at 3.09 Å). Te has 4 Cu (2 at 2.58 and 2 at 2.75 Å) and 2 Te at 3.09 Å.", "The strongest bonds, judged by their lengths, form layers, and the shortest contact between those is Te–Te at 3.70 Å.", "Formation energy: 0.028 eV per atom, from fcc Cu (space group Fm-3m) and trigonal Te (space group P3_121).", "Magnetism: no moments. No lower state came from starting with parallel spins.", "Band gap (revPBE+D3): none, so it is a metal. The density of states at the Fermi level, averaged over about 0.1 eV, is 0.36 per eV per atom."]}, "run_times": {"this_calculation": ["revPBE+D3 single point, 4 runs (4 atoms): from 3 s (378 k-points, light settings) to 5 s (378 k-points, spin-polarised, light settings) on 4 vCPUs (AMD EPYC), summing to 17 s.", "revPBE+D3 relaxation, 2 runs (4 atoms, 9 steps): 9 s (392 k-points) and 9 s (448 k-points) on 4 vCPUs (AMD EPYC).", "revPBE+D3 relaxation (4 atoms, 2,520 k-points, 7 steps): 9 s on 16 vCPUs (AMD EPYC).", "revPBE+D3 single point with band energies (4 atoms, 504 k-points, bands at 446 k-points): 9 s on 4 vCPUs (AMD EPYC).", "s-dftd3, D3 dispersion energies at several volumes (4 atoms): 1 s on 4 vCPUs (AMD EPYC).", "Together these used 5.4 vCPU-minutes."]}}